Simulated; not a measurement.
{"material": "amorphous Ge₃₂Se₆₃S₅", "nominal_atomic_percent": {"Ge": 32.0, "S": 5.0, "Se": 63.0}, "how_its_cells_were_made": "A learned potential (a NEP) cooled 6 melts of about 100 atoms (starting temperature 1200 K) at 0.7 K/ps, under 0.3 GPa, and another, PET-MAD, annealed them. VASP, in r²SCAN+rVV10 without spin, then relaxed each glass's atoms and volume at 0 K. The melts were cooled under a load, which was chosen to bring six trial glasses near their measured densities. So fast a quench leaves more disorder than a real glass has, and the composition may really crystallise or unmix.", "cells": 6, "density": {"method": "The volume that VASP's r²SCAN+rVV10 gave after the learned potential's quench.", "known_error": "It was about 4% under the measured density in 32 chalcogenide glasses and films.", "g_per_cm3": 4.04}, "thermal_conductivity": {"method": "Calculated by the harmonic theory of Allen and Feldman, in r²SCAN+rVV10 without spin, by our plane-wave PAW DFT code. That relaxed each cell's atoms again at its volume, to 0.003 eV/Å, and found its force constants by perturbation theory, at 300 eV and Γ. They were interpolated to 4×4×4 wavevectors, with the long-ranged forces of the Born charges. A mode's diffusivity sums its couplings to the others by the heat flux, and we gave that sum's delta function a Gaussian's standard deviation of 0.43 to 0.44 meV, which is four spacings of the lower half of the modes. The modes have Bose–Einstein statistics, and the structure is frozen at every temperature. Anharmonicity, the long free paths of sound waves, any electrons' heat and a film's interfaces are left out.", "known_error": "It usually reads low, and it failed its check on changes. For about 35 chalcogenide glasses and films at room temperature, it gave a median of about 0.75 of the measured value, and 0.6 to 1.15 for eight in ten. Most bulk selenides read about 0.7, as did Ge₂Sb₂Te₅, the best-measured film, while one laboratory's films and two Te-rich glasses mostly read high. It followed the changes among bulk Ge–Ga–Se glasses, but among like tellurides it did worse than assuming none. Other temperatures are unchecked, and many such glasses soften or crystallise below 600 K.", "numerical_tests": "In tests on about ten chalcogenide cells, another k-point moved the value at 300 K by up to 4%, and the recommended 500 eV by about 1% at most. Leaving out the Born charges' forces lowered it by 2 to 6%. VASP's force constants, with our own sum, gave 7% more in one cell. Twice the atoms moved GeSe₂'s by −1 ± 3%.", "at_300_k_w_per_m_k": 0.152, "its_standard_error_over_the_cells": 0.003, "by_cell_at_300_k_w_per_m_k": {"1": 0.154, "2": 0.149, "3": 0.155, "4": 0.155, "5": 0.141, "6": 0.16}, "thermal_diffusivity_at_300_k_mm2_per_s": 0.12, "by_temperature_w_per_m_k": {"100 K": 0.132, "150 K": 0.143, "200 K": 0.148, "250 K": 0.15, "300 K": 0.152, "400 K": 0.154, "500 K": 0.155, "600 K": 0.155}}, "minimum_thermal_conductivity": {"method": "Cahill and Pohl's formula, for comparison, with the speeds of sound from Voigt's averages of VASP's r²SCAN+rVV10 elastic constants. For those a learned potential proposed how the ions follow a strain.", "known_error": "It reads high. For about 35 chalcogenides, the value at 300 K was a median 1.3 times the measured one, and 1.1 to 2.1 for eight in ten. Such cells' Young's moduli average about 14% under the measured ones, so the speeds are probably a little low.", "longitudinal_and_transverse_speeds_km_per_s": [2.19, 1.21], "at_300_k_w_per_m_k": 0.26, "at_high_temperature_w_per_m_k": 0.26}, "thermodynamics": {"method": "Our harmonic sums over the same r²SCAN+rVV10 modes of our DFT code, at constant volume.", "known_error": "They weren't checked against measurements. They leave out anharmonicity, expansion, the glass transition and the configurational entropy.", "heat_capacity_j_per_g_k": {"100 K": 0.217, "150 K": 0.265, "200 K": 0.291, "250 K": 0.305, "300 K": 0.313, "400 K": 0.322, "500 K": 0.326, "600 K": 0.329}, "vibrational_entropy_at_300_k_j_per_k_and_mole_of_atoms": 38.8, "zero_point_energy_mev_per_atom": 29.9}, "vibrations": {"method": "Our sums over the same harmonic r²SCAN+rVV10 modes and Allen–Feldman diffusivities of our DFT code, with the cells pooled. A participation ratio is 1 where all atoms share a mode's energy equally.", "known_error": "They weren't checked against measurements. In four cells of various glasses, VASP's wavenumbers agreed within about 5 cm⁻¹ (root mean square). So small a cell describes the lowest band poorly, and overstates a localised mode's participation ratio.", "columns": ["per cent of the modes", "their mean diffusivity in mm²/s", "per cent of the conductivity at 300 K", "their mean participation ratio at Γ", "per cent of the infrared intensity at Γ, by the Born charges of every cell"], "by_wavenumber_per_cm": {"0 to 50": [13.9, 0.32, 39.4, 0.44, 0.6], "50 to 100": [24.9, 0.168, 36.9, 0.44, 3.6], "100 to 150": [15.5, 0.084, 11.2, 0.34, 4.2], "150 to 200": [7.5, 0.018, 1.1, 0.13, 5.3], "200 to 250": [10.9, 0.017, 1.5, 0.11, 24.6], "250 to 300": [16.8, 0.06, 7.7, 0.22, 41.6], "300 to 350": [8.0, 0.035, 2.0, 0.16, 11.5], "350 to 400": [1.9, 0.008, 0.1, 0.03, 6.9], "400 to 450": [0.6, 0.003, 0.0, 0.02, 1.7]}}, "dielectric_response": {"method": "Perturbation theory in r²SCAN+rVV10 by our DFT code, on one shifted k-point, with the ions' part from the harmonic modes at Γ. One soft mode can dominate that part in a cell, so these are medians over every cell.", "known_error": "These weren't checked against measurements, and defect levels in a quenched cell's gap can inflate them. In 99 chalcogenide cells the electronic constant was a median 6% above that of a method in VASP, and the static one 9%. In cell 4, the program warned that the k-points may be too few for this response.", "electronic_dielectric_constant": 6.05, "static_dielectric_constant": 8.14, "mean_born_charges_e": {"Ge": 2.37, "S": -1.51, "Se": -1.09}}, "run_times": ["r²SCAN+rVV10 relaxation, perturbation theory with a field and Allen–Feldman sums in our DFT code, 6 runs (100 atoms): 939 to 1,196 s each on 16 vCPUs (AMD EPYC)."]}